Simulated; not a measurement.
{"formula": "CsRuCl6", "space_group": "R-3m", "property": "Mössbauer parameters", "of": {"nucleus": "99Ru"}, "method": {"name": "r²SCAN+rVV10", "program": "dft", "known_error": "In our tests its isomer shifts missed 11 measured ones by 0.06 mm/s on average, of a range of 1.9."}, "notes": ["The parameters are for atoms at rest. Velocities are for the γ ray of 89.4 keV. The coupling is eQVzz, for the excited level's tabulated quadrupole moment Q of +231 mb (Stone, IAEA, INDC(NDS)-0833, 2021).", "The hyperfine field rests on the calculated magnetic order, leaves out its orbital and dipolar parts, which can be as large, and isn't given as a value. In our tests on two oxides, with parallel spins, it was 0.9 and 2.9 times the measured one.", "The isomer shift is against Ru metal, from the density at the nucleus by a straight line that is fitted to the measured shifts of 11 sites. Four of those are complex ions, which we calculated in salts of our own choice. We haven't compared this nucleus's calculated couplings with measured ones.", "The gradients are those of the magnetic state, whose order, uneven filling of the orbitals or slight distortion can give a site a gradient or an asymmetry that the structure's symmetry forbids.", "The gradient at Ru depends on how its open d shell is filled, which spin–orbit coupling, left out here, can change. In our tests on four salts of Fe with nearly degenerate d orbitals, the splittings were mostly 1.6 to 3 times too large.", "The remaining notes are on the crystal's structure and ground state.", "Without a U, the gap in r²SCAN+rVV10 of a compound with moments on an open d shell can be several times too narrow.", "r²SCAN+rVV10 can choose the wrong magnetic order, or give one to a crystal that really has none."], "caution": "The crystal's structure or ground state is in some doubt; see the notes after the results.", "values": {"sites": {"Ru": {"isomer_shift_mm_per_s": -0.15, "quadrupole_coupling_mm_per_s": 0.07, "Vzz_1e21_V_per_m2": 0.85, "asymmetry": 0, "Vzz_axis": "along c", "contact_hyperfine_field_T": null}}}, "structure": {"cell": {"a": 9.479, "c": 8.641}, "sites": [["Cs", "3a", 0, 0, 0], ["Ru", "3b", 0, 0, 0.5], ["Cl", "18h", 0.1145, 0.8855, 0.6543]], "relaxed_in": "r²SCAN+rVV10", "starting_structure": "a calculated one, made by putting other elements into a structure from the Materials Project or the Crystallography Open Database and relaxing it with the learned potential PET-OMat"}, "ground_state": {"method": "r²SCAN+rVV10", "program": "dft", "energy_above_hull_meV_per_atom": 9, "magnetic_order": "antiferromagnetic"}, "notes_on_the_results": {"notes": ["At Ru the calculation gives a contact hyperfine field of size 42.2 T.", "By Löwdin's projections, Ru's d orbitals hold 6.39 electrons, and dxy + dx²−y² − (dxz + dyz)/2 − dz² is +0.02, with z along the axis of Vzz. These counts move charge from anions to cations, so they compare only between sites with like neighbours, and to about 0.03 electron. A positive imbalance makes Vzz more positive, but uneven p orbitals, which aren't counted, often outweigh it.", "The remaining notes are on the crystal's structure and ground state.", "The ground state leaves out spin–orbit coupling, which is strong on Ru, and can change or remove the moments, and with them the order and any gap."]}, "run_times": {"this_property": ["r²SCAN+rVV10 single point with electric field gradients (16 atoms, 80 k-points, spin-polarised): 15 s on 16 vCPUs (Intel Xeon).", "r²SCAN+rVV10 single point (16 atoms, 80 k-points, spin-polarised): 20 s on 16 vCPUs (Intel Xeon).", "Together these used 9.3 vCPU-minutes."]}}